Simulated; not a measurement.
{"formula": "Cs2KInSb2", "space_group": "Ibam", "property": "band gap", "method": {"name": "HSE06, without phonons or spin–orbit coupling, but for the values that name the coupling", "program": "dft", "known_error": "In our tests on 150 semiconductors to which it gave 1 to 4 eV, HSE06 missed the measured gap by 0.3 eV on average, and was up to about 1 eV too narrow in ionic ones."}, "notes": ["HSE06's band edges were sought on its k-mesh, at points where the ground state's bands lie at or near their edges, and where its own levels pointed to a narrower gap. So a place that symmetry doesn't fix is usually taken from those bands, and is only rough.", "The change that spin–orbit coupling makes to the gap is from HSE06 made self-consistent with it.", "In our tests on 16 gaps under 4 eV, HSE06 with the coupling was 0.2 eV narrower than measured on average, and it can be 1 eV narrower in an ionic crystal.", "Coordinates of k are in the reciprocal axes of the conventional cell."], "values": {"band_gap_eV": 1.5, "gap_type": "indirect", "valence_top_at": "near k = (0, 0.67, 0)", "conduction_bottom_at": "Γ", "least_direct_gap_eV": 1.58, "least_direct_gap_at": "Γ", "band_gap_with_spin_orbit_eV": 1.33, "least_direct_gap_with_spin_orbit_eV": 1.41}, "structure": {"cell": {"a": 7.949, "b": 16.769, "c": 7.561}, "sites": [["Cs", "8j", 0.2542, 0.3292, 0], ["K", "4a", 0, 0, 0.25], ["In", "4b", 0.5, 0, 0.25], ["Sb", "8j", 0.1963, 0.5955, 0]], "relaxed_in": "r²SCAN+rVV10", "starting_structure": "a calculated one from the Open Quantum Materials Database"}, "ground_state": {"method": "r²SCAN+rVV10", "program": "dft", "energy_above_hull_meV_per_atom": 0, "band_gap_eV": 1.24, "band_gap_with_spin_orbit_eV": 1.13, "magnetic_order": "none"}, "notes_on_the_results": {"notes": ["At their nearest, the two edges' k-points lie 0.25 Å⁻¹ apart."]}, "run_times": {"this_property": ["HSE06 single point with band energies (12 atoms, 32 k-points, bands at 8 k-points): 39 s on 32 vCPUs (Intel Xeon).", "HSE06 single point with band energies (12 atoms, 9 k-points, bands at 3 k-points): 11 s on 16 vCPUs (AMD EPYC).", "HSE06+SOC single point with band energies (12 atoms, 9 k-points, bands at 3 k-points): 83 s on 32 vCPUs (Intel Xeon).", "Together these used 68 vCPU-minutes."]}}